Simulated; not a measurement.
{"material": "amorphous Ta₂O₅", "defect": "electrons trapped by the film itself, singly and as a closed-shell pair", "method": "These results are calculated by density functional theory, in the hybrid HSE06 unless a key names another functional. The film is modelled by 6 periodic cells, with no surface, which were chosen from 8 for a low energy and a wide gap. First the learned potential PET-MAD-S 1.6 quenched them from the melt at about 70 K/ps, with springs to keep hot anions from pairing. r²SCAN then aged each by keeping whichever of over 100 local disturbances lowered it, and r²SCAN+rVV10 relaxed it to zero stress. Plain r²SCAN then relaxed its atoms once more. Each site is one cell, with the deepest trap that was found in it at each charge. A pair can lie elsewhere than a single carrier, or switch several bonds, so U needn't be one trap's. Our plane-wave PAW DFT code relaxed each charge at fixed volume and spin, first in r²SCAN (500 eV) from distorted starts and from the neighbouring charges' structures, and then in HSE06 (450 eV) from the best of those, at Γ. Spin–orbit coupling and zero-point motion are left out. Charged cells have Kumagai and Oba's correction, and vertical levels that of Gake et al., both in our own code, with the film's dielectric constants from perturbation theory in r²SCAN, at Γ in one to three of its cells.", "known_error": "In our tests, mostly on vacancies, H and main-group guests in oxides and nitrides, a site's thermodynamic level in HSE06 moved by 0.05 eV in VASP at the same structures (root mean square), by 0.2 in a cell four times as large, and by 0.2 with 60% more starts, which moved a mean of six sites by 0.1. Most hardly moved, and a few by 1 eV or more. Those starts moved HSE06's vertical levels by 0.4 eV, and formation energies in both HSE06 and r²SCAN by 0.2, apart from two sites in Si₃N₄. Where we compared them, HSE06's gaps of such cells lay from about 1.5 eV under measured ones (SiO₂ and AlN) to about 1 over (Nb₂O₅), so whether a level near an edge is in a real film's gap isn't settled.", "check_against_measurements": "In HSE06, eleven vertical levels in amorphous oxides were 0.9 eV from measured absorption, photoemission and detrapping energies (root mean square), which misses our bar of 0.6, though an absorption also has the attraction that these leave out. The error in a change was 1.2 eV, against 2.1 for predicting none. HSE06's thermodynamic levels in two silicate glasses failed against redox potentials in melts: under 80% of pairs were in order, and changes were worse than predicting none. A melt compensates each charge and these cells don't, and the errors follow the defect's charge, by about 1 eV for each unit.", "definitions": "A level is the Fermi level at which two relaxed charges are equal in energy, whatever barrier lies between them. A vertical level keeps the atoms of its first charge, and has no attraction between electron and hole. Each method's edges are its own highest filled and lowest empty levels of the same cell with nothing added. They can be tail states, and they and the film's own traps can lie on the miscoordinated atoms that a fast quench leaves. U is the level at which a charge gains an electron less that at which it loses one. A carrier counts as spread if under about half of it lies in a sphere of 15 atoms' volume. So small a cell can't hold a shallow, hydrogen-like state. A state with no unpaired electron is spin-restricted. Each method has its own state of each charge, which is the lowest that it found, except that one with a spread carrier has to be 0.7 eV lower to count. Charges that weren't tried can be lower, as the film itself can trap further carriers. A bond is any contact within 0.45 Å of the covalent radii's sum that no third atom bridges at over 80°. An atom's spin or share is that in its Voronoi cell.", "charges_tried": ["0", "−1", "−2"], "site": "3 of 6", "the_host_cells_atoms_by_number_of_bonds_in_r2scan": {"O": {"2": 53, "3": 22}, "Ta": {"5": 11, "6": 16, "7": 3}}, "structure_before_relaxing_made_from_the_r2scan_host": {"lattice_angstrom": [[11.624, -0.407, 0.183], [-0.397, 11.579, -0.076], [0.184, -0.077, 10.814]], "positions_angstrom": {"O1": [2.91, 5.74, 5.23], "O2": [9.47, 3.87, 9.41], "O3": [9.46, 6.57, 5.04], "O4": [4.05, 11.35, 11.11], "O5": [1.87, 8.79, 4.01], "O6": [4.8, 4.68, 3.79], "O7": [8.58, 9.22, 6.25], "O8": [9.9, 10.97, 2.96], "O9": [0.18, 5.49, 5.6], "O10": [2.19, 9.93, 1.69], "O11": [-0.23, 8.32, 6.18], "O12": [9.39, 3.57, 1.46], "O13": [-0.16, 4.14, 3.32], "O14": [2.23, 11.22, 5.72], "O15": [3.24, 1.93, 1.43], "O16": [4.48, 6.99, 6.96], "O17": [4.44, 8.81, 9.88], "O18": [5.48, 8.97, 5.09], "O19": [1.56, 3.87, 1.14], "O20": [4.92, 6.21, 9.63], "O21": [5.24, 0.93, 8.6], "O22": [9.74, 9.31, 0.92], "O23": [8.48, 1.84, 3.33], "O24": [10.16, 2.31, 7.24], "O25": [7.59, 8.34, 3.46], "O26": [4.18, 1.59, 3.75], "O27": [10.09, -0.37, 7.92], "O28": [4.41, 3.44, 9.27], "O29": [1.49, 6.33, 2.96], "O30": [11.2, 1.51, 1.53], "O31": [-0.09, 6.08, 8.19], "O32": [5.13, 4.33, 6.66], "O33": [-0.27, 8.4, 2.58], "O34": [5.94, 2.55, 2.35], "O35": [7.23, 10.84, 2.43], "O36": [6.73, 3.68, 8.77], "O37": [1.76, 13.21, -1.05], "O38": [2.32, 7.27, 9.05], "O39": [6.88, 7.98, 7.79], "O40": [6.9, 8.16, 10.64], "O41": [7.65, 4.67, 3.51], "O42": [7.25, 4.02, 0.59], "O43": [9.58, 0.05, 10.85], "O44": [4.47, 10.83, 3.06], "O45": [11.07, 4.9, 0.4], "O46": [9.02, 6.4, 2.07], "O47": [0.69, 7.58, 11.17], "O48": [9.08, 4.74, 6.98], "O49": [2.39, 8.75, 6.8], "O50": [6.99, 10.84, 4.9], "O51": [8.37, 1.56, 9.04], "O52": [4.29, 4.05, 0.85], "O53": [3.9, 2.04, 6.41], "O54": [9.53, 7.35, 7.84], "O55": [-0.35, 10.74, 5.89], "O56": [5.95, 5.96, 11.87], "O57": [0.88, 0.93, 7.91], "O58": [3.18, -1.08, 8.9], "O59": [7.08, 11.04, 7.51], "O60": [3.07, 7.34, 1.13], "O61": [5.25, 8.53, 2.11], "O62": [0.72, -0.31, 0.19], "O63": [7.61, 5.75, 9.79], "O64": [0.04, 9.92, 8.49], "O65": [0.96, 2.04, 5.49], "O66": [4.92, 9.73, 7.63], "O67": [6.52, 6.42, 5.03], "O68": [2.02, 0.41, 3.39], "O69": [6.92, -0.78, 10.13], "O70": [1.96, 4.55, 9.61], "O71": [7.03, 2.34, 6.74], "O72": [9.84, 0.5, 5.37], "O73": [8.9, 9.35, 9.11], "O74": [9.72, 6.78, 10.38], "O75": [2.49, 3.43, 3.85], "Ta76": [10.29, 7.63, 1.27], "Ta77": [10.3, 11.22, 1.13], "Ta78": [0.98, 6.12, 9.67], "Ta79": [8.75, 0.09, 3.91], "Ta80": [5.81, 4.73, 10.26], "Ta81": [4.82, 5.68, 5.52], "Ta82": [10.14, 9.24, 7.38], "Ta83": [10.43, 6.03, 6.7], "Ta84": [1.26, 9.54, 5.57], "Ta85": [11.37, 3.35, 1.74], "Ta86": [1.44, 5.05, 4.26], "Ta87": [9.15, 4.9, 10.83], "Ta88": [5.32, 2.56, 7.62], "Ta89": [5.12, -0.74, 9.55], "Ta90": [1.64, 8.18, 2.1], "Ta91": [2.95, 3.08, 10.59], "Ta92": [7.98, 7.63, 9.27], "Ta93": [4.91, 7.6, 0.51], "Ta94": [6.03, 9.7, 3.36], "Ta95": [8.53, -0.27, 9.2], "Ta96": [7.65, 3.27, 2.39], "Ta97": [1.54, -0.26, 9.19], "Ta98": [6.67, 9.5, 6.53], "Ta99": [4.18, 3.25, 2.73], "Ta100": [2.67, 1.37, 5.02], "Ta101": [3.47, 0.06, 2.2], "Ta102": [11.16, 0.83, 6.7], "Ta103": [8.04, 6.6, 3.88], "Ta104": [8.47, 3.08, 7.84], "Ta105": [3.69, 8.22, 8.07]}}, "gap_in_hse06_ev": 4.79, "gap_in_r2scan_ev": 3.71, "levels": [{"charges": "0/−1", "above_valence_edge_in_hse06_ev": 4.62, "below_conduction_edge_in_hse06_ev": 0.17, "above_valence_edge_in_r2scan_ev": 3.7}, {"charges": "−1/−2", "above_valence_edge_in_hse06_ev": 4.99, "below_conduction_edge_in_hse06_ev": -0.2, "notes_on_hse06": ["Here it lies above the conduction edge, so charge −2 is at best metastable."]}, {"charges": "0/−2", "above_valence_edge_in_hse06_ev": 4.81, "below_conduction_edge_in_hse06_ev": -0.02, "notes_on_hse06": ["Here it lies above the conduction edge, so charge −2 is at best metastable."]}], "vertical_levels": [{"from_charge": "−1", "to_charge": "0", "above_valence_edge_in_hse06_ev": 4.14, "below_conduction_edge_in_hse06_ev": 0.66}, {"from_charge": "−2", "to_charge": "−1", "above_valence_edge_in_hse06_ev": 4.73, "below_conduction_edge_in_hse06_ev": 0.06}], "u_by_charge_in_hse06_ev": {"−1": 0.37}, "states_in_hse06": [{"charge": "0", "unpaired_electrons": 0, "lowest_of_the_charges_tried_at_fermi_levels": "below 4.62 eV", "unpaired_electrons_tried_in_either_method": [0], "starts": {"HSE06": 1, "r²SCAN": 1}, "largest_force_ev_per_angstrom": 0.043}, {"charge": "−1", "unpaired_electrons": 1, "carriers": "bound", "lowest_of_the_charges_tried_at_fermi_levels": "above 4.62 eV", "correction_included_in_hse06_ev": 0.06, "atoms_with_most_spin": [{"atom": "Ta83", "spin": 0.36, "bonds": "O at 1.92, O at 1.96, O at 1.97, O at 2.03, O at 2.04, O at 2.12 Å"}, {"atom": "Ta78", "spin": 0.14, "bonds": "O at 1.82, O at 1.86, O at 1.88, O at 2.10, O at 2.14 Å"}], "other_minima": [{"uncorrected_energy_over_this_in_hse06_ev": 0.06, "unpaired_electrons": 1}], "unpaired_electrons_tried_in_either_method": [1], "starts": {"HSE06": 6, "r²SCAN": 7}, "largest_force_ev_per_angstrom": 0.039}, {"charge": "−2", "unpaired_electrons": 0, "carriers": "bound", "correction_included_in_hse06_ev": 0.18, "trapped_pairs": [{"what": "a pair of electrons", "mainly_on": [{"atom": "Ta83", "share": 0.11, "bonds": "O at 1.92, O at 1.94, O at 1.97, O at 1.99, O at 2.05, O at 2.09 Å"}]}], "unpaired_electrons_tried_in_either_method": [0], "starts": {"HSE06": 6, "r²SCAN": 15}, "largest_force_ev_per_angstrom": 0.016}]}